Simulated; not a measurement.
{"material": "amorphous Zn₁₆Te₈₄ oxide", "family": "optical oxide films and glasses", "design": {"base": "Te", "second": "Zn", "second_percent": 16, "third": null, "third_percent": 0, "fourth": null, "fourth_percent": 0}, "nominal_atomic_percent": {"O": 64.79, "Te": 29.58, "Zn": 5.63}, "method": "One cell of this glass, which learned potentials quenched from the melt and DFT then relaxed. One cell's values scatter about the glass's. Springs kept the hot anions from pairing. So fast a quench leaves more disorder than a real glass has, and the composition may really crystallise or unmix. VASP then calculated the cells in r²SCAN+rVV10 at one k-point, without spin. A cell counts as relaxed if no force is over 0.15 eV/Å. A learned potential proposes how the ions follow a strain or a field, and directions in which it slides are pinned. That can leave one cell's modulus a fifth too high. The moduli are Voigt's averages, an upper bound. Neighbours are counted within 1.32 times the cation's usual distance to its three nearest anions, and their means are over the cations. The mean bond length averages each kind of bond's median. The formation energy is from the elements' crystals and molecules, whose runs had their own cutoff and k-meshes, with no correction. The electrons' responses are plain r²SCAN's. The spectrum is of independent electrons on a finer mesh, with the empty bands raised by HSE06's shift. Tauc's line is fitted where α is 30,000 to 200,000 per cm, and no gap is given where it ends well below the cells' lowest transitions. The index is at 633 nm, from ε∞ in a finite field, with that spectrum's dispersion.", "check_against_measurements": {"summary": "Against measurements on dense films and bulk glasses of oxides and oxynitrides, this method's mean error, and its root-mean-square error in a change, were: density 1% low and 5% (45 cases); Young's modulus 18% low and 21% (29 cases); index 1% high and 3% (34 cases); dielectric constant κ 3% low and 37% (76 cases); Tauc gap 13% low and 23% (31 cases, and 1 with no value). Over amorphous materials of all sorts, they were 1% high and 2% for 50 bond lengths, and 1% high and 13% for 53 coordination numbers. No formation energy or thermal conductivity was compared.", "properties": {"density": {"bar": "met", "least_change_taken_as_resolved": "12%"}, "Young's modulus": {"bar": "missed, with an error in a change of 21% (23% among films), against a bar of 11% and 64% for predicting no change", "least_change_taken_as_resolved": "26%"}, "refractive index": {"bar": "missed, with an error in a change of 4.1% among films, against a bar of 3.5% and 19% for predicting no change", "least_change_taken_as_resolved": "7%"}, "dielectric constant κ": {"bar": "missed, with an error in a change of 37% (45% among films), against a bar of 15% and 90% for predicting no change", "least_change_taken_as_resolved": "57%"}, "Tauc gap": {"bar": "missed, with an error in a change of 23%, against a bar of 9% and 39% for predicting no change", "least_change_taken_as_resolved": "26%"}, "mean bond length": {"bar": "missed, with an error in a change of 2.7% among films, against a bar of 2% and 22% for predicting no change", "least_change_taken_as_resolved": "4%"}, "mean coordination number": {"bar": "missed, with an error in a change of 13% (15% among films), against a bar of 10% and 69% for predicting no change", "least_change_taken_as_resolved": "17%"}}}, "atoms_in_the_cell": {"O": 65, "Te": 30, "Zn": 5}, "density_g_per_cm3": 5.47, "youngs_modulus_gpa": 41.918, "mean_coordination": 4.086, "mean_bond_length_angstrom": 1.974, "formation_energy_ev_per_atom": -1.138, "bulk_modulus_gpa": 30.232, "shear_modulus_gpa": 16.517, "failures": [], "structure_from_the_learned_potential": {"cubic_cell_side_angstrom": 11.477, "positions_angstrom": {"O": [[9.903, 10.12, 4.228], [11.443, 6.043, 10.657], [10.7, 0.492, 6.165], [8.83, 7.777, 9.472], [8.709, 4.769, 9.094], [6.533, 10.766, 0.3], [0.71, 4.99, 1.808], [11.42, 8.604, 2.454], [9.027, 2.216, 4.222], [6.283, 5.933, 7.439], [9.758, 3.343, 1.819], [6.66, 8.165, 11.27], [6.434, 2.999, 8.956], [0.214, 7.355, 7.623], [0.93, 10.464, 4.364], [4.207, 10.409, 9.835], [6.43, 8.524, 8.176], [3.915, 0.559, 5.838], [7.611, 3.554, 0.147], [0.17, 3.016, 9.217], [2.023, 4.013, 4.545], [3.084, 7.313, 7.396], [4.265, 3.01, 11.194], [10.712, 8.627, 11.4], [8.469, 10.383, 8.344], [9.771, 0.778, 1.386], [9.22, 6.203, 6.997], [5.342, 1.306, 1.837], [0.846, 2.12, 1.82], [1.499, 7.278, 0.684], [6.223, 6.247, 3.97], [3.83, 1.414, 8.523], [2.014, 8.034, 4.165], [1.341, 1.449, 7.674], [10.458, 3.275, 6.837], [3.753, 8.087, 10.776], [3.495, 5.922, 3.385], [1.858, 4.155, 11.016], [8.779, 6.017, 0.109], [3.541, 5.739, 0.427], [9.456, 7.64, 4.459], [7.41, 4.049, 3.177], [9.098, 2.184, 9.8], [7.89, 8.513, 2.041], [6.314, 3.546, 6.073], [6.196, 5.734, 10.356], [1.821, 1.261, 10.602], [5.214, 4.403, 1.745], [8.165, 1.452, 7.315], [10.123, 5.462, 3.27], [1.671, 9.218, 9.157], [3.834, 2.123, 3.801], [5.805, 11.324, 7.892], [9.228, 10.561, 10.777], [4.073, 4.974, 5.991], [6.469, 1.428, 4.276], [6.707, 10.537, 3.081], [4.696, 8.487, 3.737], [5.055, 9.546, 6.164], [1.541, 4.692, 7.221], [0.286, 11.023, 0.52], [11.054, 5.468, 5.604], [1.311, 1.519, 4.677], [7.112, 8.244, 5.369], [3.809, 10.773, 0.929]], "Te": [[2.709, 9.662, 10.82], [10.834, 1.695, 7.845], [11.401, 8.752, 4.329], [9.234, 4.082, 10.733], [8.203, 2.372, 2.512], [5.367, 4.321, 7.475], [7.517, 1.413, 9.059], [1.67, 8.502, 7.366], [6.947, 6.366, 0.488], [11.033, 6.932, 0.902], [9.768, 9.331, 9.318], [2.815, 2.323, 5.411], [9.171, 5.855, 4.963], [6.233, 9.311, 1.616], [6.919, 9.917, 7.0], [5.314, 7.661, 5.412], [5.564, 4.503, 3.653], [5.008, 0.502, 0.104], [3.888, 11.247, 7.608], [3.315, 3.941, 1.092], [11.271, 3.903, 2.992], [10.924, 5.232, 7.561], [2.106, 2.55, 9.203], [2.265, 5.554, 5.673], [10.026, 10.248, 1.047], [2.004, 6.074, 10.633], [11.444, 1.484, 0.321], [3.191, 7.649, 2.764], [5.05, 0.449, 3.62], [11.143, 0.45, 4.341]], "Zn": [[7.845, 6.459, 8.471], [5.921, 3.817, 10.707], [5.389, 8.5, 9.758], [8.194, 9.132, 3.91], [7.672, 2.214, 5.651]]}}, "structure_relaxed_by_dft": {"cubic_cell_side_angstrom": 11.64, "positions_angstrom": {"O": [[10.151, 10.236, 4.336], [11.637, 6.089, 10.827], [10.901, 0.411, 6.369], [8.71, 7.985, 9.439], [8.998, 4.799, 9.214], [6.521, 10.85, 0.239], [0.61, 4.901, 1.763], [0.044, 8.762, 2.492], [9.023, 2.197, 4.393], [6.398, 5.974, 7.592], [9.818, 3.255, 1.939], [7.043, 8.24, 11.624], [6.524, 3.215, 9.031], [0.268, 7.371, 7.677], [0.986, 10.687, 4.43], [4.024, 10.827, 10.063], [6.249, 8.719, 8.297], [3.792, 0.562, 5.968], [7.694, 4.058, 0.109], [0.1, 3.038, 9.381], [2.119, 4.08, 4.573], [3.08, 7.378, 7.262], [4.408, 3.223, 11.266], [10.884, 8.662, 11.529], [8.335, 10.644, 8.655], [9.979, 0.633, 1.447], [9.445, 6.226, 7.08], [5.227, 1.309, 1.825], [0.775, 2.01, 1.912], [1.54, 7.291, 0.685], [6.333, 6.324, 3.956], [3.816, 1.532, 8.598], [2.148, 8.26, 4.142], [1.293, 1.413, 7.912], [10.732, 3.27, 6.908], [4.099, 8.267, 10.951], [3.567, 6.067, 3.4], [1.904, 4.226, 11.189], [9.13, 6.204, 11.611], [3.59, 5.824, 0.409], [9.751, 7.677, 4.557], [7.458, 4.062, 3.242], [9.0, 2.239, 10.124], [8.09, 8.843, 2.217], [6.297, 3.619, 6.14], [6.396, 6.053, 10.528], [1.828, 1.359, 10.815], [5.308, 4.554, 1.752], [8.22, 1.615, 7.479], [10.232, 5.424, 3.322], [1.87, 9.012, 9.351], [3.806, 2.134, 3.852], [5.757, 11.551, 7.894], [9.291, 10.588, 11.022], [4.149, 5.138, 6.025], [6.46, 1.507, 4.261], [6.652, 10.87, 2.974], [4.818, 8.59, 3.751], [5.155, 9.683, 6.128], [1.6, 4.782, 7.235], [0.284, 11.122, 0.395], [11.231, 5.476, 5.648], [1.231, 1.615, 4.877], [7.253, 8.373, 5.406], [3.869, 10.803, 0.993]], "Te": [[2.864, 9.66, 11.014], [10.984, 1.738, 7.978], [0.079, 8.929, 4.343], [9.419, 4.126, 10.869], [8.242, 2.374, 2.7], [5.364, 4.44, 7.516], [7.485, 1.558, 9.179], [1.695, 8.572, 7.506], [7.324, 6.377, 0.537], [11.214, 7.018, 0.857], [9.675, 9.535, 9.424], [2.83, 2.376, 5.451], [9.38, 5.916, 5.028], [6.397, 9.444, 1.661], [6.846, 10.064, 7.172], [5.454, 7.827, 5.424], [5.614, 4.622, 3.663], [4.985, 0.384, 0.087], [3.822, 11.515, 7.741], [3.464, 4.019, 1.045], [11.389, 3.883, 3.014], [11.177, 5.292, 7.597], [2.047, 2.583, 9.389], [2.323, 5.639, 5.687], [10.25, 10.31, 1.055], [2.025, 6.109, 10.809], [11.554, 1.425, 0.392], [3.311, 7.789, 2.768], [5.072, 0.461, 3.579], [11.306, 0.449, 4.533]], "Zn": [[8.073, 6.385, 8.519], [6.011, 4.081, 10.728], [5.837, 8.112, 10.043], [8.492, 9.143, 4.082], [7.585, 2.204, 5.773]]}}, "run_times": ["melt and quench on the learned potential PET-MAD-S 1.6 (with VASP's single points, to correct its pressure), 6 runs (99 to 102 atoms): 4,516 to 4,943 s each on 4 vCPUs (Intel Xeon).", "r²SCAN+rVV10 relaxation in VASP, 6 runs (99 to 102 atoms): 1,052 to 3,994 s each on 16 vCPUs (AMD EPYC, Intel Xeon).", "r²SCAN response to a field in VASP, 4 runs (99 to 102 atoms): 957 to 2,311 s each on 16 vCPUs (AMD EPYC).", "r²SCAN+rVV10 force constants in VASP, 4 runs (99 to 102 atoms): 1,146 to 1,931 s each on 16 vCPUs (AMD EPYC, Intel Xeon).", "r²SCAN+rVV10 elastic constants in VASP, 6 runs (99 to 102 atoms): 1,947 to 3,369 s each on 16 vCPUs (AMD EPYC, Intel Xeon).", "HSE06 levels in VASP, 4 runs (99 to 102 atoms): 275 to 379 s each on 16 vCPUs (AMD EPYC, Intel Xeon).", "r²SCAN optical spectrum in VASP, 4 runs (99 to 102 atoms): 675 to 1,034 s each on 16 vCPUs (AMD EPYC, Intel Xeon)."]}